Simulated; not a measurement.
{"formula": "CsSmCdSe3", "space_group": "Cmcm", "property": "relaxed structure and ground state", "method": {"name": "MS2", "program": "VASP 6.6.1", "in_general": "The crystal is relaxed with density functional theory in VASP, a plane-wave PAW code, using MS2, a meta-GGA functional, with spin. DFT starts from a learned potential's guess (PET-MAD or PET-OMat) where that lies near the starting structure, and from the starting structure too where the guess goes far. A few collinear magnetic orders are tried wherever a moment survives, and the relaxation keeps the starting symmetry unless such an order lowers it. All this is at 0 K, for perfectly ordered crystals, without zero-point energy, spin–orbit coupling, a Hubbard U or long-range dispersion forces. VASP gives the energies, forces and stresses, and our own optimiser moves the atoms and the cell, with the stress corrected for the finite cutoff. In our tests, runs on one structure settled in states up to 0.17 eV per atom apart, and volumes were up to 8% too small.", "caveats": ["Sm's empty 4f level may really lie below the conduction band, and narrow the gap.", "Holding 4f in the core can leave false steps in formation energy against La and Lu, which keep it in the valence. We haven't measured them in MS2. A frozen 4f shell overstates the lanthanides' contraction. In our r²SCAN tests against measured cells, insulators' volumes were typically 2% too large with Pr or Nd and 1 to 2% too small with Dy to Tm, against 0.5% too large with Y, La or Lu.", "Our PAW files hold the 4f electrons of Sm in the core, as those of a trivalent ion, so its 4f moments and levels are left out unless a method treats that shell by name."]}, "notes": ["Sm is calculated as trivalent, with its 4f electrons held in the core, so their moment and levels are left out.", "Holding 4f in the core can leave false steps in formation energy against La and Lu, which keep it in the valence. We haven't measured them in MS2. A frozen 4f shell overstates the lanthanides' contraction. In our r²SCAN tests against measured cells, insulators' volumes were typically 2% too large with Pr or Nd and 1 to 2% too small with Dy to Tm, against 0.5% too large with Y, La or Lu. Sm's empty 4f level may really lie below the conduction band, and narrow the gap."], "structure": {"cell": {"a": 4.309, "b": 16.126, "c": 11.198}, "sites": [["Cs", "4c", 0, 0.2547, 0.25], ["Sm", "4a", 0, 0, 0], ["Cd", "4c", 0, 0.5374, 0.25], ["Se", "4c", 0, 0.9384, 0.25], ["Se", "8f", 0, 0.3809, 0.5501]], "relaxed_in": "MS2", "starting_structure": "a measured one from the Crystallography Open Database", "before_relaxation": {"space_group": "Cmcm", "cell": {"a": 4.3, "b": 15.779, "c": 11.201}, "sites": [["Cs", "4c", 0, 0.2575, 0.25], ["Sm", "4a", 0, 0, 0], ["Cd", "4c", 0, 0.5407, 0.25], ["Se", "4c", 0, 0.9397, 0.25], ["Se", "8f", 0, 0.3783, 0.5488]]}}, "values": {"volume_Å3_per_atom": 32.42, "density_g_per_cm3": 5.4, "formation_energy_eV_per_atom": -1.435, "band_gap_eV": 2.48, "least_direct_gap_eV": 2.48, "magnetic_order_without_4f_moments": "none"}, "measured": ["Measured at 153 K: a = 4.300 Å, b = 15.779 Å and c = 11.201 Å (Mitchell et al., Inorganic Chemistry, 2003; COD 4313791). The relaxed volume is 2.4% larger. In the measured cell, the relaxed fractional coordinates put every atom within 0.06 Å of its measured place."], "notes_on_the_results": {"notes": ["Relaxed CsSmCdSe₃: space group Cmcm, 12 atoms in the primitive cell, 32.42 Å³ per atom, 5.40 g/cm³", "Neighbours: Cs has 8 Se (2 at 3.66, 4 at 3.80 and 2 at 3.93 Å). Sm has 6 Se (4 at 2.94 and 2 at 2.97 Å) [SmSe₆ octahedron, angles 86 to 94°]. Cd has 4 Se (2 at 2.60 and 2 at 2.68 Å) [CdSe₄ tetrahedron, angles 107 to 119°]. Se1 has 2 Cd at 2.68 Å (107° apart), 2 Sm at 2.97 Å and 2 Cs at 3.66 Å. Se2 has 1 Cd at 2.60 Å, 2 Sm at 2.94 Å and 3 Cs (2 at 3.80 and 1 at 3.93 Å). The shortest Sm–Cd distance is 3.58 Å.", "Formation energy: −1.435 eV per atom, from bcc Cs (space group Im-3m), rhombohedral Sm (space group R-3m), hcp Cd (space group P6_3/mmc) and trigonal Se (space group P3_121).", "Magnetism: no moments survive from a start with parallel spins. Sm's 4f moment is left out, since its 4f electrons are held in the core.", "Band gap (MS2): 2.48 eV, direct, at Γ."]}, "run_times": {"this_calculation": ["VASP, MS2 single point, 2 runs (12 atoms): 3.9 min (81 k-points) and 5.0 min (20 k-points, spin-polarised, light settings) on 4 vCPUs (Intel Xeon).", "The learned potential PET-OMat, finite-difference Hessian to precondition DFT's relaxation (12 atoms): 8 s on 4 vCPUs (Intel Xeon).", "VASP, MS2 relaxation (12 atoms, 20 k-points, 3 steps): 3.0 min on 16 vCPUs (AMD EPYC).", "VASP, MS2 single point with band energies (12 atoms, 24 k-points, bands at 57 k-points): 5.5 min on 16 vCPUs (AMD EPYC).", "Together these used 2.9 vCPU-hours."]}}